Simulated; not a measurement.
{"material": "amorphous SiO₂/largely crystalline HfO₂ with an oxide layer of 75% Al and 25% Ge", "family": "dipole layers between amorphous silica and largely crystalline hafnia", "design": {"dopant": "Ge", "codopant": "Al", "share": 75}, "added_cations_1e14_per_cm2": {"Al": 5.44, "Ge": 1.81}, "method": "Learned potentials made this structure. NEP89 quenched the two films, and PET-MAD relaxed them, and then, with every mass set to 25 u, melted the middle of the stack at 5000 K, held it at 3200 K for 4.5 ps, cooled it to 1400 K in 9 ps and then to 100 K, and relaxed it. r²SCAN at 500 eV (PAW, Γ point, dipole correction) then relaxed it for up to 12 steps, towards 0.12 eV/Å. Atoms tagged 0 stayed where the potentials put them, and those tagged 2 moved as one body. The undoped stacks' and crystalline oxides' values were calculated beforehand in the DFT code, with the same PAW files. A threshold shift is the vacuum step of a blank, which is the same stack with a layer of HfO₂, less this stack's.", "check_against_measurements": "This method missed its check: for six elements, differences between mean shifts were 0.32 V off, where 0.25 was allowed and predicting no change gives 0.44. That supports a large change's direction, and not its size. The other quantities are unchecked. Measured with Al alone, in other stacks: +40 mV for each 10¹⁴/cm² (Suarez-Segovia et al., IEEE Electron Device Letters), and +0.12 V for 0.56 nm of its oxide (Zheng et al., IEEE Transactions on Electron Devices, 2022). No measured shift was compared for Ge.", "limits": "There is no silicon channel, gate metal or fixed charge, and the layer was put at the interface by hand. The potentials have no explicit long-range electrostatics. PET-MAD's energies favour large dipoles more than r²SCAN's do, so it probably exaggerates differences between layers. The slab's free faces can set its gap. The melt's height is fixed by an assumed volume for each oxide, which the added thickness mostly repeats.", "note": "This is one small glass. Its step scatters from glass to glass by 0.6 to 1.2 V, depending on the layer, so only the mean of many is a prediction. A state's shares are as the DFT code divides it among the atoms, and another division would give other shares.", "zero_of_the_shifts": "The blank only adds HfO₂ to HfO₂, which should shift nothing, yet its vacuum step lies 0.26 ± 0.05 V from that of the stack with no layer, for an unknown cause. So the zero of these shifts is unsure by about that much, and those from the blank were mostly more negative than the measured ones.", "threshold_shift_of_all_cells_V": {"mean": 0.224, "standard_error": 0.083, "cells": 125, "mean_from_the_stack_with_no_layer": 0.476}, "r2SCAN": {"vacuum_step_hafnia_less_silica_eV": -2.339, "slab_gap_eV": 3.535, "highest_filled_state_shares": {"Si": 0.0, "O": 0.95, "Hf": 0.01, "Al": 0.03, "Ge": 0.02}, "lowest_empty_state_shares": {"Si": 0.0, "O": 0.4, "Hf": 0.6, "Al": 0.01, "Ge": 0.0}, "threshold_shift_V": 0.795, "largest_force_left_eV_per_angstrom": 0.117, "dopants": {"Al": {"effective_coordination_number": 3.86, "oxygen_bond_angstrom": 1.763, "share_of_its_oxygens_on_Si": 0.3, "share_of_its_oxygens_on_Hf": 0.55}, "Ge": {"effective_coordination_number": 3.96, "oxygen_bond_angstrom": 1.775, "share_of_its_oxygens_on_Si": 0.0, "share_of_its_oxygens_on_Hf": 0.57}}, "Si_O_Si_bridges": 45, "oxygens_on_one_Si": 6, "O_O_bonds": 0}, "structure_from_the_learned_potentials": {"cell_angstrom": [10.5, 10.5, 29.0], "elements": "Si O Si Si Si O O O O Si O O Si O O O O O Si O O Si O O Si Si O Si O Si O O O O Si O O Si O Si O O O Si Si O Si Si Si O Si O O O Si O O O O O O O O Si O O O O O Si O O Hf O Hf O O O O O O Hf O O O Hf Hf O Hf O O Hf Hf Hf O O Hf O Hf O O Hf Hf Hf O Hf O O O Hf O O Hf Hf Hf O O O O O O Hf O O Hf O O O O O O O O O O Hf O O Hf Hf O O O O Al O Al O Al O Ge O O O O Al O Ge O O Al O O Al O", "tags": "000010011100010000011100110110011101101110000110110000111001101111001000221212122212212122222111211121122122221122122121122111222221111112111111111111111111111111111", "positions_angstrom": [[8.664, 9.329, 6.407], [10.185, 8.838, 6.346], [7.684, 6.596, 6.26], [7.259, 2.282, 8.686], [8.861, 8.559, 11.275], [2.057, 10.131, 6.328], [5.978, 1.662, 7.892], [2.589, 5.361, 11.085], [3.737, 7.489, 11.99], [2.769, 2.363, 9.283], [9.453, 3.037, 5.413], [3.985, 9.291, 7.803], [4.941, 5.082, 6.433], [10.412, 0.142, 9.577], [10.035, 4.465, 7.662], [1.264, 8.725, 8.391], [8.048, 9.364, 7.927], [1.68, 3.224, 8.459], [7.469, 8.053, 8.726], [1.149, 0.135, 15.254], [3.569, 7.252, 9.46], [1.222, 1.738, 14.772], [6.226, 5.941, 5.917], [8.746, 0.332, 5.796], [5.238, 4.372, 9.376], [3.791, 6.377, 10.812], [8.416, 2.32, 7.57], [9.257, 0.81, 10.532], [4.133, 3.192, 9.531], [5.539, 1.998, 6.346], [4.389, 0.881, 6.076], [0.429, 6.282, 12.432], [10.223, 8.206, 10.463], [7.906, 1.381, 9.856], [3.386, 0.126, 7.117], [2.136, 1.976, 10.727], [0.319, 4.986, 10.048], [2.026, 5.938, 6.28], [8.779, 10.152, 11.559], [3.388, 9.071, 11.642], [6.719, 3.689, 9.305], [6.88, 1.986, 5.423], [7.811, 8.13, 5.658], [4.512, 8.522, 9.104], [0.859, 4.606, 8.576], [10.008, 1.996, 11.314], [1.006, 2.294, 11.837], [1.22, 8.806, 6.77], [1.044, 5.178, 11.487], [5.102, 5.429, 10.606], [9.922, 4.499, 6.033], [8.8, 5.603, 5.638], [1.813, 5.718, 7.881], [5.887, 7.891, 8.585], [10.135, 7.295, 13.411], [0.99, 3.817, 12.339], [7.204, 5.282, 13.977], [4.932, 5.23, 8.036], [3.539, 5.602, 5.814], [1.989, 9.375, 10.843], [1.324, 1.483, 13.19], [0.9, 5.006, 5.517], [4.528, 9.437, 10.483], [0.767, 9.256, 9.813], [7.683, 8.083, 10.3], [8.769, 7.759, 12.65], [4.967, 3.49, 6.122], [1.839, 7.519, 6.027], [0.597, 8.548, 13.64], [8.409, 1.913, 5.999], [7.998, 6.759, 7.874], [3.024, 1.074, 8.361], [6.356, 5.236, 22.061], [7.468, 3.486, 21.771], [4.899, 0.005, 19.447], [10.189, 10.484, 21.573], [0.918, 3.243, 17.925], [7.799, 1.737, 23.585], [8.903, 5.205, 19.787], [4.99, 1.734, 23.537], [10.188, 3.479, 21.569], [3.692, 10.484, 23.16], [10.377, 2.42, 15.35], [2.22, 10.483, 21.768], [7.47, 10.489, 21.772], [2.252, 8.793, 18.15], [1.104, 1.734, 22.05], [3.679, 5.314, 19.308], [1.106, 8.734, 22.053], [2.548, 8.735, 23.583], [2.547, 1.736, 23.576], [8.944, 3.484, 23.158], [1.106, 5.232, 22.051], [9.977, 3.437, 19.51], [6.052, 1.688, 19.94], [0.257, 8.456, 16.684], [6.357, 8.738, 22.059], [6.356, 3.427, 18.128], [10.131, 6.976, 19.454], [7.493, 8.079, 15.889], [4.94, 10.487, 21.577], [4.849, 7.083, 19.459], [2.089, 5.057, 18.078], [8.943, 10.486, 23.16], [7.801, 5.235, 23.587], [2.295, 1.671, 18.341], [10.242, 1.735, 23.529], [4.99, 5.235, 23.536], [2.218, 6.984, 21.769], [6.354, 1.737, 22.06], [3.225, 9.742, 13.09], [0.524, 5.249, 16.523], [3.693, 6.983, 23.161], [3.69, 3.484, 23.16], [9.955, 10.49, 19.465], [10.187, 6.983, 21.569], [4.99, 8.734, 23.533], [6.1, 8.84, 19.885], [2.547, 5.234, 23.582], [0.879, 0.117, 17.932], [3.433, 0.04, 17.895], [8.946, 6.984, 23.161], [7.8, 8.74, 23.587], [8.83, 1.688, 19.317], [4.862, 3.453, 19.467], [8.916, 3.657, 17.657], [4.939, 6.984, 21.576], [10.242, 5.232, 23.526], [4.939, 3.484, 21.578], [2.219, 3.486, 21.765], [10.242, 8.729, 23.529], [6.457, 7.037, 18.212], [0.843, 8.818, 19.858], [6.339, 0.016, 17.843], [0.86, 1.705, 19.934], [7.453, 8.773, 17.791], [0.897, 5.057, 19.849], [7.468, 6.988, 21.776], [7.501, 1.786, 17.578], [7.456, 5.232, 18.323], [3.929, 7.541, 17.609], [8.861, 8.758, 19.312], [6.103, 5.217, 19.947], [2.683, 8.292, 15.588], [10.281, 3.678, 16.525], [5.06, 3.544, 14.952], [10.196, 6.822, 16.37], [2.45, 2.458, 15.506], [3.697, 3.63, 15.889], [3.529, 3.287, 17.709], [6.928, 6.579, 15.124], [9.621, 6.623, 14.767], [3.543, 8.726, 19.708], [5.206, 7.052, 14.869], [9.03, 6.681, 17.731], [10.422, 10.117, 16.466], [1.371, 6.919, 18.298], [3.852, 7.032, 15.907], [8.872, 0.011, 17.221], [6.914, 5.259, 16.372], [2.018, 9.271, 14.263], [3.202, 5.377, 16.202], [7.457, 2.459, 15.778], [6.709, 3.93, 15.103], [3.576, 1.788, 19.798]]}, "structure_after_r2SCAN": {"cell_angstrom": [10.5, 10.5, 29.0], "elements": "Si O Si Si Si O O O O Si O O Si O O O O O Si O O Si O O Si Si O Si O Si O O O O Si O O Si O Si O O O Si Si O Si Si Si O Si O O O Si O O O O O O O O Si O O O O O Si O O Hf O Hf O O O O O O Hf O O O Hf Hf O Hf O O Hf Hf Hf O O Hf O Hf O O Hf Hf Hf O Hf O O O Hf O O Hf Hf Hf O O O O O O Hf O O Hf O O O O O O O O O O Hf O O Hf Hf O O O O Al O Al O Al O Ge O O O O Al O Ge O O Al O O Al O", "tags": "000010011100010000011100110110011101101110000110110000111001101111001000221212122212212122222111211121122122221122122121122111222221111112111111111111111111111111111", "positions_angstrom": [[8.664, 9.329, 6.407], [10.185, 8.838, 6.346], [7.684, 6.596, 6.26], [7.259, 2.282, 8.686], [8.909, 8.501, 11.298], [2.057, 10.131, 6.328], [5.978, 1.662, 7.892], [2.61, 5.318, 11.042], [3.732, 7.461, 11.974], [2.776, 2.366, 9.274], [9.453, 3.037, 5.413], [3.985, 9.291, 7.803], [4.941, 5.082, 6.433], [10.419, 0.128, 9.609], [10.035, 4.465, 7.662], [1.264, 8.725, 8.391], [8.048, 9.364, 7.927], [1.68, 3.224, 8.459], [7.469, 8.053, 8.726], [1.588, -0.043, 15.27], [3.563, 7.255, 9.459], [1.66, 1.563, 14.806], [6.226, 5.941, 5.917], [8.746, 0.332, 5.796], [5.244, 4.369, 9.369], [3.797, 6.354, 10.79], [8.416, 2.32, 7.57], [9.27, 0.781, 10.581], [4.138, 3.191, 9.527], [5.539, 1.998, 6.346], [4.389, 0.881, 6.076], [0.503, 6.227, 12.421], [10.298, 8.197, 10.519], [7.967, 1.436, 9.882], [3.386, 0.126, 7.117], [2.156, 1.95, 10.712], [0.316, 4.94, 10.059], [2.026, 5.938, 6.28], [8.728, 10.09, 11.537], [3.444, 9.058, 11.618], [6.721, 3.689, 9.298], [6.88, 1.986, 5.423], [7.811, 8.13, 5.658], [4.512, 8.522, 9.104], [0.859, 4.606, 8.576], [10.08, 1.839, 11.494], [1.097, 2.221, 11.894], [1.22, 8.806, 6.77], [1.079, 5.106, 11.474], [5.12, 5.426, 10.604], [9.922, 4.499, 6.033], [8.8, 5.603, 5.638], [1.813, 5.718, 7.881], [5.887, 7.891, 8.585], [10.308, 7.243, 13.444], [1.041, 3.76, 12.346], [7.676, 5.071, 13.996], [4.932, 5.23, 8.036], [3.539, 5.602, 5.814], [2.04, 9.405, 10.848], [1.622, 1.458, 13.217], [0.9, 5.006, 5.517], [4.58, 9.426, 10.476], [0.802, 9.259, 9.824], [7.757, 7.985, 10.302], [8.931, 7.77, 12.735], [4.967, 3.49, 6.122], [1.839, 7.519, 6.027], [0.858, 8.41, 13.741], [8.409, 1.913, 5.999], [7.998, 6.759, 7.874], [3.024, 1.074, 8.361], [6.928, 5.029, 22.098], [8.039, 3.279, 21.807], [5.44, -0.188, 19.478], [10.761, 10.276, 21.61], [1.455, 3.085, 17.952], [8.37, 1.53, 23.621], [9.449, 5.02, 19.833], [5.561, 1.526, 23.573], [10.76, 3.272, 21.605], [4.263, 10.276, 23.196], [10.849, 2.234, 15.46], [2.791, 10.275, 21.804], [8.041, 10.281, 21.808], [2.779, 8.598, 18.199], [1.676, 1.526, 22.086], [4.218, 5.108, 19.33], [1.678, 8.526, 22.089], [3.119, 8.527, 23.619], [3.118, 1.529, 23.612], [9.515, 3.276, 23.194], [1.678, 5.025, 22.088], [10.53, 3.254, 19.554], [6.614, 1.482, 19.988], [0.776, 8.254, 16.735], [6.928, 8.53, 22.096], [6.89, 3.214, 18.174], [10.656, 6.792, 19.491], [7.888, 7.899, 15.99], [5.512, 10.279, 21.613], [5.362, 6.87, 19.488], [2.623, 4.885, 18.098], [9.515, 10.278, 23.196], [8.372, 5.027, 23.623], [2.836, 1.479, 18.353], [10.813, 1.527, 23.566], [5.562, 5.028, 23.572], [2.79, 6.776, 21.805], [6.925, 1.529, 22.097], [3.4, 9.712, 13.076], [0.989, 5.112, 16.53], [4.264, 6.775, 23.197], [4.261, 3.276, 23.196], [10.502, 10.299, 19.509], [10.758, 6.775, 21.606], [5.562, 8.526, 23.569], [6.658, 8.643, 19.911], [3.118, 5.026, 23.618], [1.405, -0.073, 17.952], [3.958, -0.167, 17.938], [9.518, 6.776, 23.197], [8.372, 8.532, 23.623], [9.395, 1.497, 19.361], [5.406, 3.252, 19.498], [9.445, 3.476, 17.72], [5.51, 6.776, 21.613], [10.813, 5.024, 23.562], [5.51, 3.276, 21.614], [2.79, 3.278, 21.801], [10.814, 8.521, 23.565], [6.968, 6.818, 18.281], [1.403, 8.64, 19.9], [6.854, -0.169, 17.897], [1.429, 1.509, 19.964], [7.949, 8.568, 17.873], [1.458, 4.843, 19.893], [8.04, 6.78, 21.813], [8.047, 1.579, 17.61], [7.985, 5.026, 18.358], [4.416, 7.322, 17.605], [9.415, 8.562, 19.381], [6.644, 4.995, 19.994], [3.148, 8.054, 15.524], [10.793, 3.522, 16.581], [5.564, 3.32, 15.007], [10.63, 6.661, 16.374], [2.926, 2.233, 15.544], [4.183, 3.413, 15.906], [4.06, 3.088, 17.729], [7.447, 6.383, 15.151], [9.865, 6.54, 14.83], [4.096, 8.514, 19.733], [5.701, 6.802, 14.891], [9.528, 6.518, 17.781], [10.923, 9.915, 16.517], [1.902, 6.728, 18.374], [4.326, 6.821, 15.892], [9.386, -0.201, 17.282], [7.448, 5.063, 16.407], [2.353, 9.055, 14.287], [3.677, 5.163, 16.208], [7.974, 2.271, 15.833], [7.209, 3.724, 15.13], [4.132, 1.587, 19.81]]}, "run_times": ["melt and quench of 2 cells with the learned potential PET-MAD, 64 runs (165 atoms): 2,256 to 6,742 s each on 4 vCPUs (AMD EPYC, Intel Xeon).", "r²SCAN relaxation, 128 runs (165 atoms): 96 to 715 s each on 16 vCPUs (AMD EPYC, Intel Xeon).", "HSE06 single point, 4 runs (165 atoms): 383 to 537 s each on 16 vCPUs (AMD EPYC)."]}